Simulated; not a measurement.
{"formula": "Cu2ZnSiS4", "space_group": "I-42m", "property": "point defect", "of": {"defect": "Al on Si's site"}, "method": {"name": "HSE06 supercell at one k-point, with the atoms held where r²SCAN left them after a search in PBEsol, and corrected for its size", "program": "VASP 6.6.1, with our DFT code for the band gap and the permittivities, and pydefect 0.10.1 for the correction"}, "notes": ["Charges from +1 to −1 were calculated, in a supercell of 48 atoms whose images lie 9.8 Å apart. There, at one mean-value k-point, away from Γ, VASP relaxed nine defect structures with PBEsol, and then, with r²SCAN, the best at each charge that the defect held. A relaxation stops, often at its first step in the second functional, once it is predicted to gain under 4 meV more in the first or 8 meV in the second, and that gain is counted. One that runs out of steps may have up to 50 meV left. The size correction (after Kumagai and Oba) uses a static permittivity of 8.4 to 9.4 by axis.", "Only the nearest neighbours are listed, so longer bonds may be left out.", "The remaining notes are on the crystal's structure and ground state.", "r²SCAN puts Cu's and Ag's filled d levels too high, so such a compound's gap is typically 0.6 to 1.1 eV too narrow, and can close."], "caution": "Some of these results are doubtful; see the notes after them.", "values": {"host_band_gap_eV": 2.54, "stable_charges": [0, -1], "transition_levels": [{"charges": "0/-1", "above_valence_band_eV": null, "below_conduction_band_eV": null}]}, "structure": {"cell": {"a": 5.225, "c": 10.486}, "sites": [["Cu", "4d", 0, 0.5, 0.25], ["Zn", "2a", 0, 0, 0], ["Si", "2b", 0, 0, 0.5], ["S", "8i", 0.2333, 0.2333, 0.3772]], "relaxed_in": "r²SCAN", "starting_structure": "a calculated one from the Alexandria database"}, "ground_state": {"method": "r²SCAN", "program": "our DFT code", "energy_above_hull_meV_per_atom": 0, "magnetic_order": "none"}, "notes_on_the_results": {"notes": ["VASP then ran HSE06 on two of the defect's structures and on the perfect cell, with the atoms held. Those are the states that were stable in r²SCAN or might become so, and the hybrid hasn't tested any other charge. The valence-band top is the perfect cell's highest level, moved by r²SCAN's step from its k-point to the true top, and the gap of 2.5 eV is HSE06's by our DFT code.", "A carrier that is widely spread in r²SCAN isn't shown to be localised in the hybrid. In so small a cell its exchange with itself and the size correction then make its level too deep, so that isn't settled. In our tests such acceptors came out 0.15 to 0.35 eV deeper than measured.", "As the Fermi level rises through the gap, the defect's charge goes from 0 to −1. (0/−1) isn't settled, and came out 0.23 eV above the valence-band top and 2.32 eV below the conduction-band bottom. No positive state was found to be stable in the gap.", "Counting from the valence-band top, the study from r²SCAN's energies, in the same gap, has (0/−1) shallow, about 0.15 eV from the valence-band top by a hydrogen-like model.", "At a charge of −1, it has 4 S at 2.24 Å, where Si had 4 S at 2.15 Å. At a charge of 0, with one unpaired electron and 75% of the atoms' spin on four Cu and three S, it has 4 S at 2.25 Å, where Si had 4 S at 2.15 Å.", "HSE06 often makes so wide a gap too narrow, by a few tenths of an eV or, in the widest, by over 2 eV, so levels may lie further from one edge or both than is given, and one just inside the true gap may be missed.", "Another form of this crystal is 4 meV per atom lower, so this one may be unstable to a distortion that this supercell can't hold."], "on_the_method": {"known_error": "Only two deep acceptors' levels were checked, which were 0.06 and 0.13 eV deeper than measured."}}, "run_times": {"this_property": ["Our DFT code, r²SCAN single point (8 atoms, 75 k-points): 6 s on 4 vCPUs (AMD EPYC).", "Our DFT code, HSE06 single point with band energies (8 atoms, 75 k-points, bands at 3 k-points): 46 s on 16 vCPUs (AMD EPYC).", "Our DFT code, r²SCAN single point with band energies (8 atoms, 147 k-points, bands at 4 k-points): 6 s on 4 vCPUs (AMD EPYC).", "Our DFT code, r²SCAN DFPT Γ-point phonons, permittivity and Born charges with their ground state (8 atoms, 5×5×5 k-mesh, further k-points of its own for the field's response): 24 s on 16 vCPUs (AMD EPYC).", "pydefect, finite-size charge corrections, 13 runs: 2 to 3 s each on 4 vCPUs, summing to 27 s.", "Its runs, timed or not, include those on the perfect crystal, and the semilocal search for the defect's structures."]}}